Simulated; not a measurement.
{"subject": "rutile GeO₂ with Cl on 2.08% of the O sites (1.5×10²¹ cm⁻³)", "series": ["Dopants on 2.08% of the O sites of rutile GeO₂ (1.5×10²¹ cm⁻³)", "Cl on O in rutile GeO₂"], "host": {"name": "rutile GeO₂", "space_group": "P4_2/mnm", "conventional_vectors_ang": {"a": [4.412, 0.0, 0.0], "b": [0.0, 4.412, 0.0], "c": [0.0, 0.0, 2.87]}, "about": "Its lattice was relaxed beforehand in our DFT code, with r²SCAN.", "conduction_edge_at": "Γ", "valence_edge_at": "Γ"}, "cell": {"about": "One neutral dopant in a periodic cell with the undoped lattice, so the dopants form an ordered array, all of them substitutional, with no pairs, clusters or compensating defects. It doesn't show whether so much can be dissolved, or how much of it would be active in a real sample. In particular, one neutral dopant can't form a negative DX centre by taking another's electron.", "formula": "Ge24O47Cl", "nearest_dopants_apart_ang": 8.8, "vectors_ang": [[0.0, 8.823, 0.0], [-8.823, 0.0, 0.0], [4.412, 4.412, 8.61]]}, "structure": {"method": "r²SCAN in VASP 6.6.1 (our patched build), on a k-mesh of 3×3×3, through Γ, with our own optimiser. PBEsol first relaxed 6 starts with no symmetry in a cell of 72 atoms: the dopant on its site, with its neighbours moved out or in, with a bond broken in either of two ways, and shaken. r²SCAN then relaxed the lowest few there, each with the symmetry that it nearly had, and the best once more with no symmetry and a bond stretched. A form with less symmetry is taken only if it's lower by about 0.03 eV. In r²SCAN, a dopant whose valence differs from the replaced atom's began with a moment, and unless one is given lost it, or was lower without it. A hybrid's own relaxation, which wasn't run, might trap a carrier that this leaves free.", "site": "O site, beside 3 Ge", "point_group": "mm2", "keeps_the_site's_symmetry": true, "dopant's_move_ang": 0.09, "bonds_ang": ["Ge 2.167", "Ge 2.182", "Ge 2.182"], "the_replaced_atom's_bonds_ang": ["Ge 1.878", "Ge 1.878", "Ge 1.908"], "atoms_near_the_dopant_ang": ["Cl 0.000 0.000 0.000", "Ge -1.533 -1.533 0.000", "Ge 1.071 1.071 1.571", "Ge 1.071 1.071 -1.571", "O 1.813 1.813 0.000", "O -2.210 -0.497 1.433", "O -2.210 -0.498 -1.433", "O -0.498 -2.210 1.433", "O -0.498 -2.210 -1.433", "O -0.374 2.307 1.455", "O 2.307 -0.374 1.455", "O -0.374 2.307 -1.455", "O 2.307 -0.374 -1.455", "O 0.097 0.097 -2.870", "O 0.097 0.097 2.870", "O -2.601 1.756 0.000", "O 1.756 -2.601 0.000", "Ge 3.132 -1.279 0.000", "Ge -1.279 3.132 0.000", "Ge -1.282 -1.282 -2.864", "Ge -1.282 -1.282 2.864", "Ge -3.498 0.920 1.440", "Ge -3.498 0.920 -1.440", "Ge 0.920 -3.498 1.440", "Ge 0.920 -3.498 -1.440", "O -2.757 -2.757 0.000", "O 1.836 1.836 -2.977", "O 1.836 1.836 2.977"]}, "lattice_strain": {"method": "r²SCAN in VASP 6.6.1 (our patched build): the doped cell's stress, less the undoped cell's and corrected for the plane waves' cutoff and the forces left on its atoms, over the host's stiffness. This is the strain that would free the cell, to first order, averaged over the dopant's orientations. It includes the free carriers' own effect. The bands below are at the undoped lattice, and the gap's further change is the undoped host's under this strain, in r²SCAN.", "known_error": "Against measured lattices, for 17 dopants in Si, Ge, diamond, GaAs, GaSb and two oxides, the median error in the strain over the dopants' density was 0.25 Å³, or 9%, with every sign right, which passed our check. In those oxides, Nb's in SrTiO₃ was 1% too large, and Sn's in In₂O₃ 37% too small. It has no layered host.", "mean_linear_strain_percent": 0.963, "by_axis_percent": {"across c": 1.057, "along c": 0.774}, "linear_strain_over_the_dopants'_density_ang3": 6.45, "gap's_further_change_eV": -0.381}, "bands": {"method": "Each method is a self-consistent run in VASP 6.6.1 (our patched build) on the structure above, with a Gaussian smearing of 0.08 eV and no spin–orbit coupling. Our own script unfolds its orbitals by projecting them on the host's Bloch states. A doped cell's band edge is where most of the weight of the host's edge state has gone, so the dopant's own states may lie in the gap beyond it. Where the dopant splits degenerate states, an edge or valley is the mean of those that fold onto one k-point of the cell. Changes are from the same cell with no dopant, and an edge's own shift is against the mean potential at the cores of the host's atoms beyond the dopant's neighbours. A share on an atom is that of the weight within all the atoms' spheres. Carriers count as free where over half of their orbital (or 35%, if that gives a whole number of them) lies on the host's few states nearest the edge, or nearly all on its nearest dozen, and the edge itself holds some. Two filled orbitals that share one such state evenly count as one. The plane waves reach 430 eV, with the PAW files Cl_GW, Ge_d_GW and O_GW. The undoped host's Fermi surface for that many carriers comes from fine k-meshes of its primitive cell, in the same method, at 0 K, and gives the rigid bands' values. The unfolded band's shift and slope at one pair of k-points then give the values with the dopant, and those with the same carriers in a uniform background in its place. Those points lie away from the array's Bragg planes, on HSE06's surface for the nearest of 0.5, 1, 2 or 3 carriers in the cell. An ordered array also slows an orbital just by mixing in the host's states that it folds nearby, as a random alloy wouldn't. So the slope is divided by that which the same mixture of up to 14 of the nearest would have in the rigid bands. The Fermi level and the edges keep the array's repulsion between those states, except among nearly level ones, whose mean is taken. The optical mass is ne²/ε₀ωp², with ωp unscreened, so a measured plasma edge lies lower by about √ε∞. It has no enhancement by phonons. None of these functionals has the carriers' dynamical screening, which narrows a real doped crystal's gap, and only the hybrid has part of their exchange. The absorption edge is the lowest vertical transition that the carriers don't block, whether or not it's allowed, with no excitons or band tails. The band that holds no carriers is taken to shift as its edge does. The array folds host states near the conduction edge onto each other, and the dopant's self-consistent potential mixes them. The scattering potential is the root-mean-square matrix element between those that first become nearly level, about 1.54 eV from the edge and 0.73 Å⁻¹ apart, times the cell's volume. Where a second band is nearly level at the same wavevector, the mean includes the element with it too, which may be zero by symmetry. In the Born approximation the rate of scattering between them goes as its square. It isn't a mobility, and says nothing of scattering between other states. It's left out where the dopant mixes them strongly with further levels.", "known_error": "The masses missed our check against measured plasma energies: for 10 pairs of host and dopant, HSE06's median error was 32%, and the meta-GGAs' 19 to 34%. In HSE06, Mo in In₂O₃ got no mass, and counts as a miss. P in Ge was within 1%, Sn in In₂O₃ about 10% too light, C in GaAs 45% too heavy, and Nb in SrTiO₃ 65% too light. Two labs' masses for Al in ZnO themselves differ by a factor of 1.8. The rise of the absorption edge, or of the Fermi level over the valence edge, missed our check: for 10 donors in oxides and GaN, HSE06's was always above the measured one, by a median of 0.24 eV, or 82%, and the meta-GGAs' by 0.23 to 0.29 eV. It had the right order in 39 of the 41 pairs of one lab's samples that differ by over 0.05 eV. The gap's narrowing by carriers missed our check: for Si in β-Ga₂O₃ and Zn in GaAs, HSE06 gave only about 12% of that inferred from measurements, and the meta-GGAs about 5%. In our tests on F in ZnO and Al in Si, a cutoff of 620 eV with finer grids moved the meta-GGAs' change of gap, Fermi level and mass by at most 1%. For Al in 54 atoms of Si, a finer k-mesh moved HSE06's by 3%, 1% and under 1%. The array's shape matters. For 147 dopants in two shapes of cell, scaled to one concentration, r²SCAN's change of gap differed by a median of 0.012 eV (28% of it), and for one in ten by over 0.04 eV, or more than its own size. Between two shapes of cell, for 120 donors and acceptors in r²SCAN, the dopant's effect on the Fermi level differed by a median of 0.006 eV (2% of its depth), and for one in ten by over 0.04 eV (9%). Its effect on the mass differed by under 4% of the mass for nine in ten.", "HSE06, a screened hybrid": {"k_mesh": "2×2×2, shifted off Γ", "spin": "It was run without spin.", "outcome": "Each dopant gives 1 free electron to the host's conduction band, or 1.5×10²¹ cm⁻³.", "undoped_gap_eV": 3.72, "gap_change_eV": -0.151, "conduction_edge": {"shift_eV": -0.167, "weight_kept_percent": 98, "on_the_dopant_percent": 1.3}, "valence_edge": {"shift_eV": -0.016, "weight_kept_percent": 96, "on_the_dopant_percent": 2.5}, "free_electrons": {"with_the_dopant": {"fermi_level_above_the_conduction_edge_eV": 1.318, "fermi_level_above_the_valence_edge_eV": 4.888, "absorption_edge's_rise_eV": 1.405, "optical_mass_in_electron_masses": 0.458, "unscreened_plasma_energy_eV": 2.12}, "undoped_in_a_uniform_background": {"gap_change_eV": -0.132, "fermi_level_above_the_conduction_edge_eV": 1.353, "absorption_edge's_rise_eV": 1.459, "optical_mass_in_electron_masses": 0.455, "unscreened_plasma_energy_eV": 2.13}, "undoped_with_rigid_bands": {"fermi_level_above_the_conduction_edge_eV": 1.302, "absorption_edge's_rise_eV": 1.54, "optical_mass_in_electron_masses": 0.47, "optical_mass_by_axis": {"across c": 0.51, "along c": 0.407}, "unscreened_plasma_energy_eV": 2.09, "states_at_the_fermi_level_per_eV_cm3": 2.2e+21}}, "band_at_the_fermi_surface": {"slope_over_the_undoped_band's": 1.03, "with_only_the_seven_nearest_put_down_to_the_array": 1.02, "with_the_array's_own_slowing": 0.98, "weight_kept_percent": 93, "on_the_dopant_percent": 1.9, "mostly_in_its_shell": "s", "on_the_replaced_atom_when_undoped_percent": 0.9}, "scattering_potential_for_electrons_eV_ang3": 77.0}, "r²SCAN, a meta-GGA": {"k_mesh": "4×4×4, shifted off Γ", "spin": "It was run without spin.", "outcome": "Each dopant gives 1 free electron to the host's conduction band, or 1.5×10²¹ cm⁻³.", "undoped_gap_eV": 2.453, "gap_change_eV": -0.009, "conduction_edge": {"shift_eV": -0.03, "weight_kept_percent": 98, "on_the_dopant_percent": 1.3}, "valence_edge": {"shift_eV": -0.021, "weight_kept_percent": 96, "on_the_dopant_percent": 1.9}, "free_electrons": {"with_the_dopant": {"fermi_level_above_the_conduction_edge_eV": 1.255, "fermi_level_above_the_valence_edge_eV": 3.7, "absorption_edge's_rise_eV": 1.481, "optical_mass_in_electron_masses": 0.494, "unscreened_plasma_energy_eV": 2.04}, "undoped_in_a_uniform_background": {"gap_change_eV": 0.002, "fermi_level_above_the_conduction_edge_eV": 1.288, "absorption_edge's_rise_eV": 1.524, "optical_mass_in_electron_masses": 0.491, "unscreened_plasma_energy_eV": 2.05}, "undoped_with_rigid_bands": {"fermi_level_above_the_conduction_edge_eV": 1.286, "absorption_edge's_rise_eV": 1.52, "optical_mass_in_electron_masses": 0.491, "optical_mass_by_axis": {"across c": 0.529, "along c": 0.429}, "unscreened_plasma_energy_eV": 2.05, "states_at_the_fermi_level_per_eV_cm3": 2.3e+21}, "rigid_bands'_change_with_spin_orbit_coupling": {"fermi_level's_depth_eV": 0.0, "optical_mass_percent": 0}}, "band_at_the_fermi_surface": {"slope_over_the_undoped_band's": 0.99, "with_only_the_seven_nearest_put_down_to_the_array": 0.99, "with_the_array's_own_slowing": 0.95, "weight_kept_percent": 93, "on_the_dopant_percent": 1.9, "mostly_in_its_shell": "s", "on_the_replaced_atom_when_undoped_percent": 0.9}, "scattering_potential_for_electrons_eV_ang3": 66.0}, "TASK, a meta-GGA made for band gaps": {"k_mesh": "4×4×4, shifted off Γ", "spin": "It was run without spin.", "outcome": "Each dopant gives 1 free electron to the host's conduction band, or 1.5×10²¹ cm⁻³.", "undoped_gap_eV": 3.386, "gap_change_eV": -0.04, "conduction_edge": {"shift_eV": -0.06, "weight_kept_percent": 97, "on_the_dopant_percent": 1.4}, "valence_edge": {"shift_eV": -0.02, "weight_kept_percent": 96, "on_the_dopant_percent": 1.9}, "free_electrons": {"with_the_dopant": {"fermi_level_above_the_conduction_edge_eV": 1.181, "fermi_level_above_the_valence_edge_eV": 4.528, "absorption_edge's_rise_eV": 1.383, "optical_mass_in_electron_masses": 0.503, "unscreened_plasma_energy_eV": 2.02}, "undoped_in_a_uniform_background": {"gap_change_eV": -0.013, "fermi_level_above_the_conduction_edge_eV": 1.218, "absorption_edge's_rise_eV": 1.447, "optical_mass_in_electron_masses": 0.499, "unscreened_plasma_energy_eV": 2.03}, "undoped_with_rigid_bands": {"fermi_level_above_the_conduction_edge_eV": 1.215, "absorption_edge's_rise_eV": 1.457, "optical_mass_in_electron_masses": 0.5, "optical_mass_by_axis": {"across c": 0.533, "along c": 0.444}, "unscreened_plasma_energy_eV": 2.03, "states_at_the_fermi_level_per_eV_cm3": 2.4e+21}}, "band_at_the_fermi_surface": {"slope_over_the_undoped_band's": 0.99, "with_only_the_seven_nearest_put_down_to_the_array": 0.99, "with_the_array's_own_slowing": 0.94, "weight_kept_percent": 91, "on_the_dopant_percent": 2.2, "mostly_in_its_shell": "s", "on_the_replaced_atom_when_undoped_percent": 0.9}, "scattering_potential_for_electrons_eV_ang3": 72.0}, "LAK, a meta-GGA made for gaps and bonding": {"k_mesh": "4×4×4, shifted off Γ", "spin": "It was run without spin.", "outcome": "Each dopant gives 1 free electron to the host's conduction band, or 1.5×10²¹ cm⁻³.", "undoped_gap_eV": 2.87, "gap_change_eV": -0.003, "conduction_edge": {"shift_eV": -0.027, "weight_kept_percent": 98, "on_the_dopant_percent": 1.3}, "valence_edge": {"shift_eV": -0.024, "weight_kept_percent": 96, "on_the_dopant_percent": 1.7}, "free_electrons": {"with_the_dopant": {"fermi_level_above_the_conduction_edge_eV": 1.23, "fermi_level_above_the_valence_edge_eV": 4.098, "absorption_edge's_rise_eV": 1.464, "optical_mass_in_electron_masses": 0.493, "unscreened_plasma_energy_eV": 2.04}, "undoped_in_a_uniform_background": {"gap_change_eV": 0.005, "fermi_level_above_the_conduction_edge_eV": 1.265, "absorption_edge's_rise_eV": 1.506, "optical_mass_in_electron_masses": 0.489, "unscreened_plasma_energy_eV": 2.05}, "undoped_with_rigid_bands": {"fermi_level_above_the_conduction_edge_eV": 1.263, "absorption_edge's_rise_eV": 1.499, "optical_mass_in_electron_masses": 0.489, "optical_mass_by_axis": {"across c": 0.527, "along c": 0.429}, "unscreened_plasma_energy_eV": 2.05, "states_at_the_fermi_level_per_eV_cm3": 2.3e+21}}, "band_at_the_fermi_surface": {"slope_over_the_undoped_band's": 0.99, "with_only_the_seven_nearest_put_down_to_the_array": 0.99, "with_the_array's_own_slowing": 0.95, "weight_kept_percent": 93, "on_the_dopant_percent": 2.0, "mostly_in_its_shell": "s", "on_the_replaced_atom_when_undoped_percent": 0.9}, "scattering_potential_for_electrons_eV_ang3": 67.0}, "agreement": "The methods agree on the number of free carriers. At the undoped lattice the gap narrows in HSE06 and TASK, and changes by no more than 0.01 eV in r²SCAN and LAK. Against the rigid bands', the optical mass changes by no more than 8% in HSE06, r²SCAN, TASK and LAK."}, "run_times": ["PBEsol relaxation of a doped cell in VASP, 6 runs (72 atoms): 278 to 656 s each on 8 vCPUs (AMD EPYC, Intel Xeon).", "r²SCAN relaxation of a doped cell in VASP, 2 runs (72 atoms): 1,416 to 2,794 s each on 32 vCPUs (AMD EPYC).", "r²SCAN bands of the doped cell in VASP (72 atoms): 536 s on 32 vCPUs (Intel Xeon).", "r²SCAN stress of the doped cell in VASP (72 atoms): 981 s on 32 vCPUs (AMD EPYC).", "r²SCAN stress of the undoped cell in VASP (72 atoms): 632 s on 32 vCPUs (Intel Xeon).", "r²SCAN bands of the undoped cell in VASP (72 atoms): 678 s on 32 vCPUs (AMD EPYC).", "r²SCAN bands of the undoped cell with carriers in a uniform background in VASP (72 atoms): 551 s on 32 vCPUs (Intel Xeon).", "TASK bands of the doped cell in VASP (72 atoms): 850 s on 32 vCPUs (AMD EPYC).", "TASK bands of the undoped cell in VASP (72 atoms): 548 s on 32 vCPUs (AMD EPYC).", "TASK bands of the undoped cell with carriers in a uniform background in VASP (72 atoms): 498 s on 32 vCPUs (AMD EPYC).", "LAK bands of the doped cell in VASP (72 atoms): 588 s on 32 vCPUs (AMD EPYC).", "LAK bands of the undoped cell in VASP (72 atoms): 404 s on 32 vCPUs (AMD EPYC).", "LAK bands of the undoped cell with carriers in a uniform background in VASP (72 atoms): 427 s on 32 vCPUs (Intel Xeon).", "HSE06 bands of the doped cell in VASP (72 atoms): 4,369 s on 32 vCPUs (Intel Xeon).", "HSE06 bands of the undoped cell in VASP (72 atoms): 4,300 s on 32 vCPUs (Intel Xeon).", "HSE06 bands of the undoped cell with carriers in a uniform background in VASP (72 atoms): 5,353 s on 32 vCPUs (AMD EPYC)."]}